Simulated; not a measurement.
{"formula": "C26H22Bi2Br6S4", "space_group": "P-1", "property": "effective masses", "method": {"name": "r²SCAN+rVV10 without spin–orbit coupling or phonons, as the bare bands' conductivity masses, averaged over each edge's carriers at 300 K", "program": "The DFT code and BoltzTraP2 26.3.1"}, "notes": ["A carrier's mass is the harmonic mean over directions.", "The distance to the next band is the least at one k-point, among the states within 0.1 eV of the edge.", "Spin–orbit coupling on its heavy atoms can change the masses markedly.", "Values are capped at 50 mₑ. A heavier mass is only rough, and the interpolation's noise can make it far too light.", "Coordinates of k are in the reciprocal axes of the conventional cell.", "The remaining notes are on the crystal's structure and ground state.", "Without spin–orbit coupling, the gap in r²SCAN+rVV10 of a compound of Pb, Bi or Po can be far wider than the real one, as it is in PbTe and Bi₂Te₃.", "With spin–orbit coupling a gap in r²SCAN+rVV10 is usually too narrow, so it needn't be nearer the real one than the gap without."], "caution": "Some of these results are doubtful; see the notes after them.", "structure": {"cell": {"a": 6.835, "b": 9.502, "c": 13.503, "alpha": 78.51, "beta": 89.01, "gamma": 71.33}, "sites": [["C", "2i", 0.0641, 0.4582, 0.1022], ["C", "2i", 0.1005, 0.0164, 0.1581], ["C", "2i", 0.0886, 0.5894, 0.9316], ["C", "2i", 0.1082, 0.1956, 0.7976], ["C", "2i", 0.1545, 0.5495, 0.0344], ["C", "2i", 0.1714, 0.308, 0.7339], ["C", "2i", 0.2054, 0.5241, 0.3726], ["C", "2i", 0.1936, 0.1393, 0.896], ["C", "2i", 0.3051, 0.6032, 0.0692], ["C", "2i", 0.3255, 0.3556, 0.7672], ["C", "2i", 0.3441, 0.1895, 0.9302], ["C", "2i", 0.4151, 0.2965, 0.8659], ["C", "2i", 0.4324, 0.6514, 0.0994], ["Bi", "2i", 0.2332, 1.0066, 0.5958], ["H", "2i", 0.0489, 0.902, 0.8715], ["H", "2i", 0.1137, 0.4266, 0.1816], ["H", "2i", 0.1626, 0.6553, 0.8783], ["H", "2i", 0.1883, 0.9641, 0.0993], ["H", "2i", 0.144, 0.0547, 0.946], ["H", "2i", 0.1904, 0.0718, 0.1929], ["H", "2i", 0.23, 0.4028, 0.3857], ["H", "2i", 0.2449, 0.5648, 0.2963], ["H", "2i", 0.2991, 0.548, 0.4274], ["H", "2i", 0.3727, 0.4422, 0.7175], ["H", "2i", 0.4078, 0.1469, 1.0075], ["S", "2i", 0.0709, 0.8691, 0.2566], ["S", "2i", 0.0653, 0.3785, 0.6083], ["Br", "2i", 0.0054, 0.8073, 0.6082], ["Br", "2i", 0.4569, 0.8295, 0.4587], ["Br", "2i", 0.4633, 0.8251, 0.7614]], "relaxed_in": "r²SCAN+rVV10", "starting_structure": "a measured one from the Crystallography Open Database"}, "values": {"electron_mass_mₑ": 1.4, "electron_masses_by_direction_mₑ": {"at 19° from a": 0.6, "at 8° from [1−1−1]": 2.8, "at 23° from [1−11]": 17}, "electron_mass_within_layers_mₑ": 0.99, "electron_density_of_states_mass_mₑ": 2.6, "effective_density_of_conduction_states_at_300_K_per_cm3": 1e+20, "conduction_bottom_at": "zone-boundary point k = (0, 0.5, 0.5)", "distance_to_the_next_conduction_band_eV": 0.17, "hole_mass_mₑ": 7.2, "hole_masses_by_direction_mₑ": {"at 18° from [111]": 3.0, "at 28° from [10−1]": 13, "at 26° from [01−1]": "over 50"}, "hole_mass_within_layers_mₑ": 4.8, "hole_density_of_states_mass_mₑ": 9.2, "effective_density_of_valence_states_at_300_K_per_cm3": 7e+20, "valence_top_at": "near k = (0.17, −0.21, 0.08)", "distance_to_the_next_valence_band_eV": 0.35}, "ground_state": {"method": "r²SCAN+rVV10", "program": "dft", "energy_above_hull_meV_per_atom": 176, "magnetic_order": "none"}, "notes_on_the_results": {"notes": ["Holes, whose edge lies at a point near k = (0.17, −0.21, 0.08): 2.97 mₑ at 18° from [111], 12.9 at 28° from [10−1] and 270 at 26° from [01−1], with a harmonic mean of 7.18. Within the layers the mass runs from 2.97 mₑ at 18° from [111] to 12.9 at 29° from [10−1], with a harmonic mean of 4.83. Their density-of-states mass, with all bands and valleys, is 9.22 mₑ. At the edge's own wavevector, the next band lies 0.56 eV lower. Among the states within 0.1 eV of the edge, that vertical distance falls to about 0.35 eV."], "on_the_method": {"known_error": "We have no test on bands as narrow as its holes', whose masses depend strongly on the functional, and whose real carriers often hop as small polarons."}}, "run_times": {"this_property": ["r²SCAN+rVV10 single point with band energies, 6 runs (60 atoms, 18 k-points): from 15 s (bands at 1 k-point) to 92 s (bands at 320 k-points) on 16 vCPUs (AMD EPYC), summing to 6.1 min.", "BoltzTraP2, band interpolation and Boltzmann transport (60 atoms, 5 bands, 567 irreducible k-points): 10 s on 4 vCPUs (Intel Xeon).", "Together these used 99 vCPU-minutes."]}}